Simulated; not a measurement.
{"series": "recombinative desorption, as the face changes (reaction: NH₂* + H* → NH₃(g); crystal: GaN; cover of the other sites: H)", "what_changes": "the face", "about": "These values are gathered from the members' own records, and the series may have further members that aren't given here. A pair of members is compared in the methods that have both. The methods disagree on it if two put it in opposite orders, each by more than any stated margin, and it's otherwise too close to tell if one is within that margin. Signs are counted likewise. A percentage is null where the mean size is within the margin. Agreement between methods doesn't show that they're right.", "quantities": [{"quantity": "the barrier from the lowest earlier minimum on the surface to the saddle, in eV", "methods_and_checks": ["Plane-wave PAW DFT on slabs in the DFT code, with no zero-point terms. A learned potential proposed the structures, r²SCAN+rVV10 converged them, and any other method is a single point on those. This sort of step missed our check against measurements. Against 6 measured barriers to the desorption of H₂ from Si, Ge and diamond, and of HCl and HBr from Ge, with zero-point terms added and the lowest of our mechanisms for each, r²SCAN+rVV10 was off by 0.33 eV on average (15% of their mean size), and too high in 4. On the same structures the error was 0.34 eV (15%) in HSE06-D3(BJ), 0.43 eV (19%) in rev-vdW-DF2, 0.49 eV (21%) in RPBE. Of 8 differences over 0.3 eV between those cases, r²SCAN+rVV10 had the right sign in 8, and was off by 0.63 eV (39%) on average. Most of the references rest on desorption peaks with an assumed prefactor, and are uncertain by about 15%. The largest misses, on diamond, are each for one mechanism. RPBE has no dispersion term, so can put a state that dispersion binds, as it does a large adsorbed molecule, far too high. The methods' agreement is therefore also counted without it."], "members": [{"member": "(0001), at two neighbouring top atoms (Ga–NH₂ and Ga–H), with one top atom in four uncovered", "note": "Its own record lists a doubt.", "r²SCAN+rVV10": 1.62, "HSE06-D3(BJ)": 1.69, "rev-vdW-DF2": 1.44, "RPBE": 1.4, "ωB97M-V": 1.89}, {"member": "(0001)-2×2 with N adatoms, at an adatom and the nearest rest atom (N–H and Ga–NH₂)", "r²SCAN+rVV10": 1.86, "HSE06-D3(BJ)": 1.92, "rev-vdW-DF2": 1.7, "RPBE": 1.71, "ωB97M-V": 2.11}], "agreement": {"margin": 0.03, "all methods but RPBE": {"on_each_member's_sign": {"agree": 2, "disagree": 0}, "on_each_pair's_order": {"agree": 1, "disagree": 0}}, "all methods": {"on_each_member's_sign": {"agree": 2, "disagree": 0}, "on_each_pair's_order": {"agree": 1, "disagree": 0}}, "HSE06-D3(BJ) against r²SCAN+rVV10": {"on_each_member's_sign": {"agree": 2, "disagree": 0}, "on_each_pair's_order": {"agree": 1, "disagree": 0}, "mean_difference": 0.065, "mean_absolute_difference_as_percent_of_the_mean_size": 3.7, "mean_absolute_difference_in_changes_between_members_as_percent_of_their_mean_size": 4.2}, "rev-vdW-DF2 against r²SCAN+rVV10": {"on_each_member's_sign": {"agree": 2, "disagree": 0}, "on_each_pair's_order": {"agree": 1, "disagree": 0}, "mean_difference": -0.17, "mean_absolute_difference_as_percent_of_the_mean_size": 9.8, "mean_absolute_difference_in_changes_between_members_as_percent_of_their_mean_size": 8.3}, "ωB97M-V against r²SCAN+rVV10": {"on_each_member's_sign": {"agree": 2, "disagree": 0}, "on_each_pair's_order": {"agree": 1, "disagree": 0}, "mean_difference": 0.26, "mean_absolute_difference_as_percent_of_the_mean_size": 14.9, "mean_absolute_difference_in_changes_between_members_as_percent_of_their_mean_size": 8.3}, "RPBE against r²SCAN+rVV10": {"on_each_member's_sign": {"agree": 2, "disagree": 0}, "on_each_pair's_order": {"agree": 1, "disagree": 0}, "mean_difference": -0.185, "mean_absolute_difference_as_percent_of_the_mean_size": 10.6, "mean_absolute_difference_in_changes_between_members_as_percent_of_their_mean_size": 29.2}}}, {"quantity": "the largest rise on the whole way from the reactants to the products, any desorption included, in eV", "methods_and_checks": ["Plane-wave PAW DFT on slabs in the DFT code, with no zero-point terms. A learned potential proposed the structures, r²SCAN+rVV10 converged them, and any other method is a single point on those. This sort of step missed our check against measurements. Against 6 measured barriers to the desorption of H₂ from Si, Ge and diamond, and of HCl and HBr from Ge, with zero-point terms added and the lowest of our mechanisms for each, r²SCAN+rVV10 was off by 0.33 eV on average (15% of their mean size), and too high in 4. On the same structures the error was 0.34 eV (15%) in HSE06-D3(BJ), 0.43 eV (19%) in rev-vdW-DF2, 0.49 eV (21%) in RPBE. Of 8 differences over 0.3 eV between those cases, r²SCAN+rVV10 had the right sign in 8, and was off by 0.63 eV (39%) on average. Most of the references rest on desorption peaks with an assumed prefactor, and are uncertain by about 15%. The largest misses, on diamond, are each for one mechanism. RPBE has no dispersion term, so can put a state that dispersion binds, as it does a large adsorbed molecule, far too high. The methods' agreement is therefore also counted without it."], "members": [{"member": "(0001), at two neighbouring top atoms (Ga–NH₂ and Ga–H), with one top atom in four uncovered", "note": "Its own record lists a doubt.", "r²SCAN+rVV10": 2.86, "HSE06-D3(BJ)": 2.95, "rev-vdW-DF2": 2.64, "RPBE": 2.05, "ωB97M-V": 3.11}, {"member": "(0001)-2×2 with N adatoms, at an adatom and the nearest rest atom (N–H and Ga–NH₂)", "r²SCAN+rVV10": 3.22, "HSE06-D3(BJ)": 3.23, "rev-vdW-DF2": 2.92, "RPBE": 2.4, "ωB97M-V": 3.35}], "agreement": {"margin": 0.03, "all methods but RPBE": {"on_each_member's_sign": {"agree": 2, "disagree": 0}, "on_each_pair's_order": {"agree": 1, "disagree": 0}}, "all methods": {"on_each_member's_sign": {"agree": 2, "disagree": 0}, "on_each_pair's_order": {"agree": 1, "disagree": 0}}, "HSE06-D3(BJ) against r²SCAN+rVV10": {"on_each_member's_sign": {"agree": 2, "disagree": 0}, "on_each_pair's_order": {"agree": 1, "disagree": 0}, "mean_difference": 0.05, "mean_absolute_difference_as_percent_of_the_mean_size": 1.6, "mean_absolute_difference_in_changes_between_members_as_percent_of_their_mean_size": 22.2}, "rev-vdW-DF2 against r²SCAN+rVV10": {"on_each_member's_sign": {"agree": 2, "disagree": 0}, "on_each_pair's_order": {"agree": 1, "disagree": 0}, "mean_difference": -0.26, "mean_absolute_difference_as_percent_of_the_mean_size": 8.6, "mean_absolute_difference_in_changes_between_members_as_percent_of_their_mean_size": 22.2}, "ωB97M-V against r²SCAN+rVV10": {"on_each_member's_sign": {"agree": 2, "disagree": 0}, "on_each_pair's_order": {"agree": 1, "disagree": 0}, "mean_difference": 0.19, "mean_absolute_difference_as_percent_of_the_mean_size": 6.2, "mean_absolute_difference_in_changes_between_members_as_percent_of_their_mean_size": 33.3}, "RPBE against r²SCAN+rVV10": {"on_each_member's_sign": {"agree": 2, "disagree": 0}, "on_each_pair's_order": {"agree": 1, "disagree": 0}, "mean_difference": -0.815, "mean_absolute_difference_as_percent_of_the_mean_size": 26.8, "mean_absolute_difference_in_changes_between_members_as_percent_of_their_mean_size": 2.8}}}, {"quantity": "the reaction energy, in eV", "methods_and_checks": ["Plane-wave PAW DFT on slabs in the DFT code, with no zero-point terms. A learned potential proposed the structures, r²SCAN+rVV10 converged them, and any other method is a single point on those. This sort of step missed our check against measurements. Against 6 measured barriers to the desorption of H₂ from Si, Ge and diamond, and of HCl and HBr from Ge, with zero-point terms added and the lowest of our mechanisms for each, r²SCAN+rVV10 was off by 0.33 eV on average (15% of their mean size), and too high in 4. On the same structures the error was 0.34 eV (15%) in HSE06-D3(BJ), 0.43 eV (19%) in rev-vdW-DF2, 0.49 eV (21%) in RPBE. Of 8 differences over 0.3 eV between those cases, r²SCAN+rVV10 had the right sign in 8, and was off by 0.63 eV (39%) on average. Most of the references rest on desorption peaks with an assumed prefactor, and are uncertain by about 15%. The largest misses, on diamond, are each for one mechanism. RPBE has no dispersion term, so can put a state that dispersion binds, as it does a large adsorbed molecule, far too high. The methods' agreement is therefore also counted without it."], "members": [{"member": "(0001), at two neighbouring top atoms (Ga–NH₂ and Ga–H), with one top atom in four uncovered", "note": "Its own record lists a doubt.", "r²SCAN+rVV10": 2.86, "HSE06-D3(BJ)": 2.95, "rev-vdW-DF2": 2.64, "RPBE": 2.05, "ωB97M-V": 3.11}, {"member": "(0001)-2×2 with N adatoms, at an adatom and the nearest rest atom (N–H and Ga–NH₂)", "r²SCAN+rVV10": 3.22, "HSE06-D3(BJ)": 3.23, "rev-vdW-DF2": 2.92, "RPBE": 2.4, "ωB97M-V": 3.35}], "agreement": {"margin": 0.03, "all methods but RPBE": {"on_each_member's_sign": {"agree": 2, "disagree": 0}, "on_each_pair's_order": {"agree": 1, "disagree": 0}}, "all methods": {"on_each_member's_sign": {"agree": 2, "disagree": 0}, "on_each_pair's_order": {"agree": 1, "disagree": 0}}, "HSE06-D3(BJ) against r²SCAN+rVV10": {"on_each_member's_sign": {"agree": 2, "disagree": 0}, "on_each_pair's_order": {"agree": 1, "disagree": 0}, "mean_difference": 0.05, "mean_absolute_difference_as_percent_of_the_mean_size": 1.6, "mean_absolute_difference_in_changes_between_members_as_percent_of_their_mean_size": 22.2}, "rev-vdW-DF2 against r²SCAN+rVV10": {"on_each_member's_sign": {"agree": 2, "disagree": 0}, "on_each_pair's_order": {"agree": 1, "disagree": 0}, "mean_difference": -0.26, "mean_absolute_difference_as_percent_of_the_mean_size": 8.6, "mean_absolute_difference_in_changes_between_members_as_percent_of_their_mean_size": 22.2}, "ωB97M-V against r²SCAN+rVV10": {"on_each_member's_sign": {"agree": 2, "disagree": 0}, "on_each_pair's_order": {"agree": 1, "disagree": 0}, "mean_difference": 0.19, "mean_absolute_difference_as_percent_of_the_mean_size": 6.2, "mean_absolute_difference_in_changes_between_members_as_percent_of_their_mean_size": 33.3}, "RPBE against r²SCAN+rVV10": {"on_each_member's_sign": {"agree": 2, "disagree": 0}, "on_each_pair's_order": {"agree": 1, "disagree": 0}, "mean_difference": -0.815, "mean_absolute_difference_as_percent_of_the_mean_size": 26.8, "mean_absolute_difference_in_changes_between_members_as_percent_of_their_mean_size": 2.8}}}]}